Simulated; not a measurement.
{"formula": "Ce3Rh2", "space_group": "R-3", "property": "a calculation that gave no result", "of": {"calculation": "small strains"}, "method": {"name": "small strains, for the crystal as relaxed in r²SCAN", "program": "The DFT code for the ground state"}, "notes": ["The remaining notes are on the crystal's structure and ground state.", "r²SCAN leaves the 4f electron of trivalent Ce at the Fermi level, which can make an insulator a metal. A partly filled 4f shell has several states in r²SCAN, and a calculation can end in one that is up to 0.1 eV per atom above the lowest.", "r²SCAN can give a metal moments that are too large, or that the real one lacks, and can choose the wrong order."], "caution": "The crystal's structure or ground state is in some doubt; see the notes after the results.", "structure": {"cell": {"a": 8.729, "c": 16.853}, "sites": [["Ce", "3a", 0, 0, 0], ["Ce", "6c", 0, 0, 0.2057], ["Ce", "18f", 0.0208, 0.259, 0.5931], ["Rh", "18f", 0.0212, 0.6182, 0.5695]], "relaxed_in": "r²SCAN", "starting_structure": "a calculated one from the Materials Project"}, "ground_state": {"method": "r²SCAN", "program": "dft", "energy_above_hull_meV_per_atom": 15, "magnetic_order": "antiferromagnetic", "kind_of_order_is_decided_in_this_method": false}, "notes_on_the_results": {"notes": ["A strained cell's electrons did not reach self-consistency.", "The remaining notes are on the crystal's structure and ground state.", "The magnetic order is undecided, since the lowest states are too close to rank with confidence."]}, "run_times": {"this_calculation": ["r²SCAN relaxation in a fixed cell for the elastic constants, with its SCF unconverged, 10 runs (30 atoms, 5×5×5 k-mesh, spin-polarised): 16 to 46 min each on 16 vCPUs, summing to 4.4 h."]}}